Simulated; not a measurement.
{"material": "amorphous Ca₀.₇Si₀.₃O₁.₃ on GaN", "family": "amorphous insulators on GaN and silicon carbide", "design": {"channel": "GaN", "host": "Ca", "guest": "Si", "share": 0.3, "nitrogen": 0}, "what": "one periodic stack of amorphous Ca₀.₇Si₀.₃O₁.₃ and GaN(0001), with two interfaces", "formula": "Ca35Ga120H18N120O74Si15", "method": "Quenched from the melt with the learned potential PET-MAD, and partly relaxed in r²SCAN with the channel's inner planes held. The barriers use this stack's line-up, HSE06 edges for the channel, and dielectric-dependent PBE0 edges for the vibrating glass. The channel is two mirrored halves, whose backs are capped with hydrogen and face each other across a gap.", "check_against_measurements": {"summary": "Barriers for holes were compared with 18 photoemission values from three groups, mostly of simple oxides on GaN. A change of insulator within one group's values was 0.63 eV off, against 1.03 eV for predicting no change, but among the metal oxides alone it was hardly better than predicting no change. Barriers for electrons failed the same check (1.6 eV off, no better than no change), and oxynitrides, the interface's own dipole and the other properties are unchecked.", "properties": {"barrier for holes": {"bar": "missed, with an error in a change of 0.63 eV, where 0.5 was allowed and predicting no change gives 1.03", "least_change_taken_as_resolved": "0.65 eV"}}, "failed": {"barrier for electrons": "an error in a change of 1.63 eV, against a bar of 0.50 and 1.60 for predicting no change"}}, "known_limit": "Against 12 measured cases on GaN and SiC, ten of this method's conduction edges were within about 0.8 eV, as often high as low. MgO's was about 3 eV too low, and that of an oxide of Al and Ti 1.5 eV too high. So a change in the barrier for electrons between insulators was no better than predicting none.", "caveats": ["By our own rule, a cell is partly crystallised if its cations' strongest Bragg peak is over half a perfect crystal's. Glassy ones have 0.15 to 0.4 of it, and some lie between.", "The hybrid's gaps of these glasses can miss those of real films by about 2 eV either way. Silica's is 9.9 eV against a measured 8.9 (Afanas'ev and Stesmans, 2000), and MgO's barriers on GaN are 2.3 eV for holes and 0.1 for electrons, against a measured 1.2 and 2.8 (Supardan and colleagues, 2019)."], "quench_ps": 14.1, "partly_crystallised": false, "strongest_bragg_peak_of_the_cations": 0.246, "barriers_ev": {"electrons": 1.401, "holes": 1.776}, "r2scan_gap_at_one_k_point_ev": 2.047, "largest_force_left_ev_angstrom": 0.089, "structure_from_learned_potential": {"lattice_angstrom": [[9.567, 5.524, 0.0], [-9.567, 5.524, 0.0], [0.0, 0.0, 49.409]], "sites_fractional": [["Ga", 0.9921, 0.4846, 0.5684], ["Ga", 0.1807, 0.8331, 0.5681], ["Ga", 0.9982, 0.0133, 0.5703], ["Ga", 0.1842, 0.3553, 0.5648], ["Ga", 0.318, 0.6466, 0.5653], ["Ga", 0.3322, 0.1588, 0.5695], ["Ga", 0.501, 0.4939, 0.5691], ["Ga", 0.6575, 0.8172, 0.5702], ["Ga", 0.5143, 0.004, 0.5702], ["Ga", 0.6672, 0.3451, 0.5691], ["Ga", 0.8548, 0.6769, 0.5697], ["Ga", 0.8329, 0.1659, 0.5607], ["N", 0.1569, 0.6565, 0.5542], ["N", 0.3456, 0.0006, 0.5551], ["N", 0.1704, 0.1752, 0.5565], ["N", 0.3515, 0.5051, 0.5507], ["N", 0.4933, 0.8249, 0.5569], ["N", 0.4952, 0.327, 0.5549], ["N", 0.6753, 0.6612, 0.5565], ["N", 0.8233, 0.9922, 0.5553], ["N", 0.671, 0.1761, 0.5547], ["N", 0.8371, 0.5037, 0.5549], ["N", 0.015, 0.8498, 0.5564], ["N", 0.0039, 0.328, 0.5531], ["Ga", 0.1649, 0.6658, 0.5151], ["Ga", 0.3352, 0.0004, 0.5159], ["Ga", 0.1676, 0.1672, 0.5162], ["Ga", 0.3363, 0.5008, 0.5131], ["Ga", 0.4995, 0.8326, 0.5164], ["Ga", 0.4987, 0.3326, 0.5159], ["Ga", 0.6675, 0.6648, 0.5166], ["Ga", 0.8322, 0.9965, 0.515], ["Ga", 0.6646, 0.1681, 0.5149], ["Ga", 0.8335, 0.5009, 0.5158], ["Ga", 0.002, 0.8354, 0.5165], ["Ga", 0.0017, 0.3346, 0.5138], ["N", 0.0, 0.5, 0.5023], ["N", 0.1667, 0.8333, 0.5023], ["N", 0.0, 0.0, 0.5023], ["N", 0.1667, 0.3333, 0.5023], ["N", 0.3333, 0.6667, 0.5023], ["N", 0.3333, 0.1667, 0.5023], ["N", 0.5, 0.5, 0.5023], ["N", 0.6667, 0.8333, 0.5023], ["N", 0.5, 0.0, 0.5023], ["N", 0.6667, 0.3333, 0.5023], ["N", 0.8333, 0.6667, 0.5023], ["N", 0.8333, 0.1667, 0.5023], ["Ga", 0.0, 0.5, 0.4627], ["Ga", 0.1667, 0.8333, 0.4627], ["Ga", 0.0, 0.0, 0.4627], ["Ga", 0.1667, 0.3333, 0.4627], ["Ga", 0.3333, 0.6667, 0.4627], ["Ga", 0.3333, 0.1667, 0.4627], ["Ga", 0.5, 0.5, 0.4627], ["Ga", 0.6667, 0.8333, 0.4627], ["Ga", 0.5, 0.0, 0.4627], ["Ga", 0.6667, 0.3333, 0.4627], ["Ga", 0.8333, 0.6667, 0.4627], ["Ga", 0.8333, 0.1667, 0.4627], ["N", 0.1667, 0.6667, 0.4498], ["N", 0.3333, 1.0, 0.4498], ["N", 0.1667, 0.1667, 0.4498], ["N", 0.3333, 0.5, 0.4498], ["N", 0.5, 0.8333, 0.4498], ["N", 0.5, 0.3333, 0.4498], ["N", 0.6667, 0.6667, 0.4498], ["N", 0.8333, 1.0, 0.4498], ["N", 0.6667, 0.1667, 0.4498], ["N", 0.8333, 0.5, 0.4498], ["N", 0.0, 0.8333, 0.4498], ["N", 1.0, 0.3333, 0.4498], ["Ga", 0.1667, 0.6667, 0.4102], ["Ga", 0.3333, 1.0, 0.4102], ["Ga", 0.1667, 0.1667, 0.4102], ["Ga", 0.3333, 0.5, 0.4102], ["Ga", 0.5, 0.8333, 0.4102], ["Ga", 0.5, 0.3333, 0.4102], ["Ga", 0.6667, 0.6667, 0.4102], ["Ga", 0.8333, 1.0, 0.4102], ["Ga", 0.6667, 0.1667, 0.4102], ["Ga", 0.8333, 0.5, 0.4102], ["Ga", 0.0, 0.8333, 0.4102], ["Ga", 1.0, 0.3333, 0.4102], ["N", 0.0, 0.5, 0.3972], ["N", 0.1667, 0.8333, 0.3972], ["N", 0.0, 0.0, 0.3972], ["N", 0.1667, 0.3333, 0.3972], ["N", 0.3333, 0.6667, 0.3972], ["N", 0.3333, 0.1667, 0.3972], ["N", 0.5, 0.5, 0.3972], ["N", 0.6667, 0.8333, 0.3972], ["N", 0.5, 0.0, 0.3972], ["N", 0.6667, 0.3333, 0.3972], ["N", 0.8333, 0.6667, 0.3972], ["N", 0.8333, 0.1667, 0.3972], ["Ga", 0.0, 0.5, 0.3576], ["Ga", 0.1667, 0.8333, 0.3576], ["Ga", 0.0, 0.0, 0.3576], ["Ga", 0.1667, 0.3333, 0.3576], ["Ga", 0.3333, 0.6667, 0.3576], ["Ga", 0.3333, 0.1667, 0.3576], ["Ga", 0.5, 0.5, 0.3576], ["Ga", 0.6667, 0.8333, 0.3576], ["Ga", 0.5, 0.0, 0.3576], ["Ga", 0.6667, 0.3333, 0.3576], ["Ga", 0.8333, 0.6667, 0.3576], ["Ga", 0.8333, 0.1667, 0.3576], ["N", 0.1667, 0.6667, 0.3446], ["N", 0.3333, 1.0, 0.3446], ["N", 0.1667, 0.1667, 0.3446], ["N", 0.3333, 0.5, 0.3446], ["N", 0.5, 0.8333, 0.3446], ["N", 0.5, 0.3333, 0.3446], ["N", 0.6667, 0.6667, 0.3446], ["N", 0.8333, 1.0, 0.3446], ["N", 0.6667, 0.1667, 0.3446], ["N", 0.8333, 0.5, 0.3446], ["N", 0.0, 0.8333, 0.3446], ["N", 1.0, 0.3333, 0.3446], ["H", 0.3333, 1.0, 0.324], ["H", 0.1667, 0.1667, 0.324], ["H", 0.3333, 0.5, 0.324], ["H", 0.5, 0.8333, 0.324], ["H", 0.6667, 0.6667, 0.324], ["H", 0.6667, 0.1667, 0.324], ["H", 0.8333, 0.5, 0.324], ["H", 0.0, 0.8333, 0.324], ["H", 1.0, 0.3333, 0.324], ["Ga", 0.0061, 0.4953, 0.996], ["Ga", 0.1656, 0.8297, 0.0061], ["Ga", 0.9984, 0.9988, 0.9998], ["Ga", 0.1621, 0.3272, 0.9993], ["Ga", 0.3365, 0.6629, 0.9974], ["Ga", 0.3317, 0.1647, 0.0017], ["Ga", 0.4983, 0.5, 0.0066], ["Ga", 0.6667, 0.8336, 0.9975], ["Ga", 0.4933, 0.9867, 0.9991], ["Ga", 0.664, 0.3326, 0.9977], ["Ga", 0.8344, 0.6625, 0.9993], ["Ga", 0.8294, 0.1658, 0.9985], ["N", 0.1695, 0.664, 0.0121], ["N", 0.3318, 0.9983, 0.0135], ["N", 0.1642, 0.1632, 0.0137], ["N", 0.3277, 0.4926, 0.0135], ["N", 0.4998, 0.8258, 0.0133], ["N", 0.4989, 0.332, 0.0134], ["N", 0.6679, 0.6659, 0.0128], ["N", 0.833, 0.9989, 0.0123], ["N", 0.658, 0.1625, 0.012], ["N", 0.8358, 0.4948, 0.0116], ["N", 0.9995, 0.833, 0.0134], ["N", 0.9998, 0.3307, 0.0126], ["Ga", 0.1667, 0.6638, 0.0523], ["Ga", 0.335, 0.0007, 0.0532], ["Ga", 0.1657, 0.1666, 0.0527], ["Ga", 0.3307, 0.499, 0.053], ["Ga", 0.5003, 0.8322, 0.052], ["Ga", 0.501, 0.3322, 0.0532], ["Ga", 0.6686, 0.6691, 0.0527], ["Ga", 0.8329, 0.0004, 0.0517], ["Ga", 0.6658, 0.1662, 0.0514], ["Ga", 0.8341, 0.4985, 0.0512], ["Ga", 0.9989, 0.8338, 0.0531], ["Ga", 0.9994, 0.3329, 0.0517], ["N", 0.0, 0.5, 0.0655], ["N", 0.1667, 0.8333, 0.0655], ["N", 0.0, 0.0, 0.0655], ["N", 0.1667, 0.3333, 0.0655], ["N", 0.3333, 0.6667, 0.0655], ["N", 0.3333, 0.1667, 0.0655], ["N", 0.5, 0.5, 0.0655], ["N", 0.6667, 0.8333, 0.0655], ["N", 0.5, 0.0, 0.0655], ["N", 0.6667, 0.3333, 0.0655], ["N", 0.8333, 0.6667, 0.0655], ["N", 0.8333, 0.1667, 0.0655], ["Ga", 0.0, 0.5, 0.1051], ["Ga", 0.1667, 0.8333, 0.1051], ["Ga", 0.0, 0.0, 0.1051], ["Ga", 0.1667, 0.3333, 0.1051], ["Ga", 0.3333, 0.6667, 0.1051], ["Ga", 0.3333, 0.1667, 0.1051], ["Ga", 0.5, 0.5, 0.1051], ["Ga", 0.6667, 0.8333, 0.1051], ["Ga", 0.5, 0.0, 0.1051], ["Ga", 0.6667, 0.3333, 0.1051], ["Ga", 0.8333, 0.6667, 0.1051], ["Ga", 0.8333, 0.1667, 0.1051], ["N", 0.1667, 0.6667, 0.1181], ["N", 0.3333, 1.0, 0.1181], ["N", 0.1667, 0.1667, 0.1181], ["N", 0.3333, 0.5, 0.1181], ["N", 0.5, 0.8333, 0.1181], ["N", 0.5, 0.3333, 0.1181], ["N", 0.6667, 0.6667, 0.1181], ["N", 0.8333, 1.0, 0.1181], ["N", 0.6667, 0.1667, 0.1181], ["N", 0.8333, 0.5, 0.1181], ["N", 0.0, 0.8333, 0.1181], ["N", 1.0, 0.3333, 0.1181], ["Ga", 0.1667, 0.6667, 0.1577], ["Ga", 0.3333, 1.0, 0.1577], ["Ga", 0.1667, 0.1667, 0.1577], ["Ga", 0.3333, 0.5, 0.1577], ["Ga", 0.5, 0.8333, 0.1577], ["Ga", 0.5, 0.3333, 0.1577], ["Ga", 0.6667, 0.6667, 0.1577], ["Ga", 0.8333, 1.0, 0.1577], ["Ga", 0.6667, 0.1667, 0.1577], ["Ga", 0.8333, 0.5, 0.1577], ["Ga", 0.0, 0.8333, 0.1577], ["Ga", 1.0, 0.3333, 0.1577], ["N", 0.0, 0.5, 0.1706], ["N", 0.1667, 0.8333, 0.1706], ["N", 0.0, 0.0, 0.1706], ["N", 0.1667, 0.3333, 0.1706], ["N", 0.3333, 0.6667, 0.1706], ["N", 0.3333, 0.1667, 0.1706], ["N", 0.5, 0.5, 0.1706], ["N", 0.6667, 0.8333, 0.1706], ["N", 0.5, 0.0, 0.1706], ["N", 0.6667, 0.3333, 0.1706], ["N", 0.8333, 0.6667, 0.1706], ["N", 0.8333, 0.1667, 0.1706], ["Ga", 0.0, 0.5, 0.2103], ["Ga", 0.1667, 0.8333, 0.2103], ["Ga", 0.0, 0.0, 0.2103], ["Ga", 0.1667, 0.3333, 0.2103], ["Ga", 0.3333, 0.6667, 0.2103], ["Ga", 0.3333, 0.1667, 0.2103], ["Ga", 0.5, 0.5, 0.2103], ["Ga", 0.6667, 0.8333, 0.2103], ["Ga", 0.5, 0.0, 0.2103], ["Ga", 0.6667, 0.3333, 0.2103], ["Ga", 0.8333, 0.6667, 0.2103], ["Ga", 0.8333, 0.1667, 0.2103], ["N", 0.1667, 0.6667, 0.2232], ["N", 0.3333, 1.0, 0.2232], ["N", 0.1667, 0.1667, 0.2232], ["N", 0.3333, 0.5, 0.2232], ["N", 0.5, 0.8333, 0.2232], ["N", 0.5, 0.3333, 0.2232], ["N", 0.6667, 0.6667, 0.2232], ["N", 0.8333, 1.0, 0.2232], ["N", 0.6667, 0.1667, 0.2232], ["N", 0.8333, 0.5, 0.2232], ["N", 0.0, 0.8333, 0.2232], ["N", 1.0, 0.3333, 0.2232], ["H", 0.3333, 1.0, 0.2439], ["H", 0.1667, 0.1667, 0.2439], ["H", 0.3333, 0.5, 0.2439], ["H", 0.5, 0.8333, 0.2439], ["H", 0.6667, 0.6667, 0.2439], ["H", 0.6667, 0.1667, 0.2439], ["H", 0.8333, 0.5, 0.2439], ["H", 0.0, 0.8333, 0.2439], ["H", 1.0, 0.3333, 0.2439], ["Ca", 0.4534, 0.3051, 0.928], ["O", 0.1408, 0.1925, 0.714], ["O", 0.3376, 0.6869, 0.8988], ["O", 0.2345, 0.6178, 0.8465], ["O", 0.6297, 0.8938, 0.7548], ["Ca", 0.2106, 0.8483, 0.7494], ["O", 0.2065, 0.5343, 0.7556], ["Ca", 0.8967, 0.1966, 0.8011], ["O", 0.716, 0.9133, 0.6751], ["O", 0.153, 0.7982, 0.6571], ["Ca", 0.0974, 0.9371, 0.6219], ["Ca", 0.7092, 0.9598, 0.8762], ["O", 0.4622, 0.7998, 0.6535], ["Si", 0.1719, 0.1565, 0.9516], ["Si", 0.3664, 0.6856, 0.8671], ["O", 0.2021, 0.174, 0.9198], ["Ca", 0.0684, 0.3258, 0.6239], ["O", 0.4652, 0.476, 0.6063], ["O", 0.7782, 0.3772, 0.8927], ["O", 0.9436, 0.8083, 0.6843], ["O", 0.6375, 0.9945, 0.8038], ["O", 0.6272, 0.5054, 0.877], ["O", 0.0487, 0.1788, 0.7673], ["O", 0.6647, 0.1583, 0.8581], ["O", 0.6786, 0.8381, 0.9612], ["O", 0.4377, 0.4878, 0.9126], ["O", 0.8826, 0.0376, 0.7256], ["Ca", 0.9386, 0.3647, 0.683], ["Ca", 0.1751, 0.5777, 0.801], ["Ca", 0.4882, 0.0238, 0.8329], ["Si", 0.0254, 0.181, 0.7351], ["O", 0.7165, 0.1171, 0.907], ["O", 0.0177, 0.1194, 0.8279], ["Ca", 0.3152, 0.1547, 0.7075], ["Si", 0.5508, 0.9466, 0.7757], ["O", 0.4582, 0.9474, 0.9635], ["Ca", 0.4517, 0.6584, 0.7475], ["O", 0.6388, 0.342, 0.9607], ["O", 0.9352, 0.4795, 0.753], ["Ca", 0.0539, 0.6223, 0.6256], ["O", 0.4039, 0.1317, 0.8035], ["Ca", 0.6896, 0.6155, 0.6232], ["O", 0.5816, 0.6398, 0.6641], ["Ca", 0.8916, 0.8121, 0.8783], ["O", 0.852, 0.6354, 0.9071], ["Ca", 0.3886, 0.6085, 0.6262], ["O", 0.2201, 0.4999, 0.5931], ["O", 0.0918, 0.5603, 0.7098], ["Si", 0.6302, 0.2801, 0.6799], ["Ca", 0.1099, 0.1803, 0.8797], ["O", 0.0375, 0.8996, 0.8424], ["Ca", 0.9259, 0.1737, 0.9275], ["O", 0.5458, 0.0869, 0.7632], ["Ca", 0.4004, 0.9589, 0.6324], ["Si", 0.932, 0.6173, 0.7637], ["O", 0.0605, 0.3365, 0.8951], ["Ca", 0.489, 0.794, 0.9375], ["O", 0.2188, 0.8184, 0.6037], ["O", 0.9943, 0.3107, 0.7285], ["O", 0.6553, 0.7441, 0.8979], ["O", 0.0266, 0.0167, 0.9614], ["Ca", 0.6135, 0.1386, 0.9455], ["Si", 0.5412, 0.5839, 0.8893], ["O", 0.9385, 0.4097, 0.603], ["O", 0.1561, 0.2917, 0.9616], ["Ca", 0.7408, 0.2673, 0.6264], ["Ca", 0.8546, 0.5043, 0.943], ["O", 0.9569, 0.7364, 0.7424], ["Ca", 0.2579, 0.6942, 0.6816], ["O", 0.5407, 0.1732, 0.6548], ["O", 0.5215, 0.1831, 0.9028], ["O", 0.0622, 0.693, 0.7853], ["O", 0.3142, 0.1696, 0.9646], ["Si", 0.4569, 0.1672, 0.7725], ["Ca", 0.2137, 0.4876, 0.9301], ["O", 0.544, 0.5766, 0.7874], ["O", 0.3122, 0.095, 0.7545], ["Ca", 0.5713, 0.7383, 0.822], ["O", 0.8576, 0.6791, 0.9638], ["Ca", 0.0103, 0.4456, 0.8616], ["O", 0.6977, 0.212, 0.6993], ["O", 0.8948, 0.1958, 0.6515], ["O", 0.3504, 0.6244, 0.9629], ["O", 0.9362, 0.9002, 0.795], ["Si", 0.1124, 0.8781, 0.6803], ["Ca", 0.7203, 0.5829, 0.6954], ["Si", 0.7804, 0.5213, 0.8832], ["O", 0.9036, 0.7026, 0.6064], ["O", 0.9771, 0.0464, 0.6065], ["O", 0.5422, 0.3389, 0.7666], ["O", 0.3916, 0.8151, 0.7787], ["Ca", 0.7496, 0.9835, 0.6281], ["O", 0.3073, 0.1161, 0.6061], ["Ca", 0.8291, 0.8184, 0.9372], ["O", 0.218, 0.9032, 0.7058], ["Si", 0.0673, 0.4768, 0.7375], ["Si", 0.6186, 0.5121, 0.7684], ["O", 0.9913, 0.3991, 0.8175], ["Si", 0.6614, 0.204, 0.8888], ["Ca", 0.1743, 0.1105, 0.7914], ["O", 0.5317, 0.334, 0.6935], ["O", 0.6396, 0.7793, 0.6066], ["O", 0.6386, 0.5913, 0.7393], ["Ca", 0.452, 0.2926, 0.6297], ["O", 0.9145, 0.0005, 0.8972], ["O", 0.0341, 0.4992, 0.9598], ["Ca", 0.9583, 0.034, 0.6815], ["O", 0.8806, 0.5779, 0.8572], ["O", 0.4852, 0.8368, 0.8539], ["Ca", 0.9304, 0.689, 0.8194], ["O", 0.6483, 0.3742, 0.605], ["Si", 0.5634, 0.7714, 0.6744], ["Ca", 0.6696, 0.0106, 0.7137], ["O", 0.7853, 0.8627, 0.8402], ["O", 0.7676, 0.4223, 0.6664], ["O", 0.1625, 0.0358, 0.6673], ["O", 0.1628, 0.5186, 0.6507], ["O", 0.4554, 0.5957, 0.8621], ["O", 0.813, 0.1776, 0.9628], ["O", 0.5916, 0.0398, 0.6052], ["Ca", 0.8289, 0.8469, 0.7533], ["O", 0.7822, 0.5664, 0.7803], ["Si", 0.9412, 0.9505, 0.8265], ["O", 0.4858, 0.75, 0.704]]}, "structure_after_r2scan": {"lattice_angstrom": [[9.567, 5.524, 0.0], [-9.567, 5.524, 0.0], [0.0, 0.0, 49.409]], "sites_fractional": [["Ga", 0.9901, 0.486, 0.5686], ["Ga", 0.1785, 0.8332, 0.5683], ["Ga", 0.9958, 0.0132, 0.57], ["Ga", 0.1825, 0.3548, 0.5656], ["Ga", 0.3166, 0.6471, 0.5654], ["Ga", 0.3301, 0.1582, 0.5693], ["Ga", 0.5001, 0.4945, 0.5689], ["Ga", 0.6571, 0.8182, 0.5701], ["Ga", 0.5134, 0.0048, 0.5702], ["Ga", 0.6657, 0.3454, 0.5691], ["Ga", 0.852, 0.6776, 0.5696], ["Ga", 0.8327, 0.1668, 0.5609], ["N", 0.1559, 0.6568, 0.5544], ["N", 0.344, 0.0002, 0.5552], ["N", 0.1686, 0.1751, 0.5565], ["N", 0.3487, 0.5047, 0.551], ["N", 0.4923, 0.8253, 0.5571], ["N", 0.4934, 0.3272, 0.555], ["N", 0.6737, 0.6621, 0.5564], ["N", 0.8218, 0.9927, 0.5551], ["N", 0.6703, 0.1766, 0.5548], ["N", 0.8355, 0.5046, 0.5549], ["N", 0.0135, 0.8499, 0.5564], ["N", 0.0037, 0.3301, 0.5536], ["Ga", 0.1646, 0.6657, 0.5152], ["Ga", 0.335, 0.0003, 0.516], ["Ga", 0.1675, 0.1676, 0.5162], ["Ga", 0.3362, 0.5007, 0.5133], ["Ga", 0.4991, 0.8326, 0.5164], ["Ga", 0.4985, 0.3327, 0.5159], ["Ga", 0.6675, 0.665, 0.5165], ["Ga", 0.8319, 0.9967, 0.515], ["Ga", 0.6646, 0.1683, 0.515], ["Ga", 0.8333, 0.501, 0.5158], ["Ga", 0.0019, 0.8355, 0.5165], ["Ga", 0.0019, 0.3349, 0.5141], ["N", 0.0, 0.5, 0.5023], ["N", 0.1667, 0.8333, 0.5023], ["N", 0.0, 0.0, 0.5023], ["N", 0.1667, 0.3333, 0.5023], ["N", 0.3333, 0.6667, 0.5023], ["N", 0.3333, 0.1667, 0.5023], ["N", 0.5, 0.5, 0.5023], ["N", 0.6667, 0.8333, 0.5023], ["N", 0.5, 0.0, 0.5023], ["N", 0.6667, 0.3333, 0.5023], ["N", 0.8333, 0.6667, 0.5023], ["N", 0.8333, 0.1667, 0.5023], ["Ga", 0.0, 0.5, 0.4627], ["Ga", 0.1667, 0.8333, 0.4627], ["Ga", 0.0, 0.0, 0.4627], ["Ga", 0.1667, 0.3333, 0.4627], ["Ga", 0.3333, 0.6667, 0.4627], ["Ga", 0.3333, 0.1667, 0.4627], ["Ga", 0.5, 0.5, 0.4627], ["Ga", 0.6667, 0.8333, 0.4627], ["Ga", 0.5, 0.0, 0.4627], ["Ga", 0.6667, 0.3333, 0.4627], ["Ga", 0.8333, 0.6667, 0.4627], ["Ga", 0.8333, 0.1667, 0.4627], ["N", 0.1667, 0.6667, 0.4498], ["N", 0.3333, 1.0, 0.4498], ["N", 0.1667, 0.1667, 0.4498], ["N", 0.3333, 0.5, 0.4498], ["N", 0.5, 0.8333, 0.4498], ["N", 0.5, 0.3333, 0.4498], ["N", 0.6667, 0.6667, 0.4498], ["N", 0.8333, 1.0, 0.4498], ["N", 0.6667, 0.1667, 0.4498], ["N", 0.8333, 0.5, 0.4498], ["N", 0.0, 0.8333, 0.4498], ["N", 1.0, 0.3333, 0.4498], ["Ga", 0.1667, 0.6667, 0.4102], ["Ga", 0.3333, 1.0, 0.4102], ["Ga", 0.1667, 0.1667, 0.4102], ["Ga", 0.3333, 0.5, 0.4102], ["Ga", 0.5, 0.8333, 0.4102], ["Ga", 0.5, 0.3333, 0.4102], ["Ga", 0.6667, 0.6667, 0.4102], ["Ga", 0.8333, 1.0, 0.4102], ["Ga", 0.6667, 0.1667, 0.4102], ["Ga", 0.8333, 0.5, 0.4102], ["Ga", 0.0, 0.8333, 0.4102], ["Ga", 1.0, 0.3333, 0.4102], ["N", 0.0, 0.5, 0.3972], ["N", 0.1667, 0.8333, 0.3972], ["N", 0.0, 0.0, 0.3972], ["N", 0.1667, 0.3333, 0.3972], ["N", 0.3333, 0.6667, 0.3972], ["N", 0.3333, 0.1667, 0.3972], ["N", 0.5, 0.5, 0.3972], ["N", 0.6667, 0.8333, 0.3972], ["N", 0.5, 0.0, 0.3972], ["N", 0.6667, 0.3333, 0.3972], ["N", 0.8333, 0.6667, 0.3972], ["N", 0.8333, 0.1667, 0.3972], ["Ga", 0.0, 0.5, 0.3576], ["Ga", 0.1667, 0.8333, 0.3576], ["Ga", 0.0, 0.0, 0.3576], ["Ga", 0.1667, 0.3333, 0.3576], ["Ga", 0.3333, 0.6667, 0.3576], ["Ga", 0.3333, 0.1667, 0.3576], ["Ga", 0.5, 0.5, 0.3576], ["Ga", 0.6667, 0.8333, 0.3576], ["Ga", 0.5, 0.0, 0.3576], ["Ga", 0.6667, 0.3333, 0.3576], ["Ga", 0.8333, 0.6667, 0.3576], ["Ga", 0.8333, 0.1667, 0.3576], ["N", 0.1667, 0.6667, 0.3446], ["N", 0.3333, 1.0, 0.3446], ["N", 0.1667, 0.1667, 0.3446], ["N", 0.3333, 0.5, 0.3446], ["N", 0.5, 0.8333, 0.3446], ["N", 0.5, 0.3333, 0.3446], ["N", 0.6667, 0.6667, 0.3446], ["N", 0.8333, 1.0, 0.3446], ["N", 0.6667, 0.1667, 0.3446], ["N", 0.8333, 0.5, 0.3446], ["N", 0.0, 0.8333, 0.3446], ["N", 1.0, 0.3333, 0.3446], ["H", 0.3333, 1.0, 0.324], ["H", 0.1667, 0.1667, 0.324], ["H", 0.3333, 0.5, 0.324], ["H", 0.5, 0.8333, 0.324], ["H", 0.6667, 0.6667, 0.324], ["H", 0.6667, 0.1667, 0.324], ["H", 0.8333, 0.5, 0.324], ["H", 0.0, 0.8333, 0.324], ["H", 1.0, 0.3333, 0.324], ["Ga", 0.0039, 0.4964, 0.9959], ["Ga", 0.1656, 0.832, 0.0058], ["Ga", 0.9999, 0.0021, 0.9999], ["Ga", 0.1617, 0.3302, 0.9996], ["Ga", 0.3363, 0.6654, 0.9981], ["Ga", 0.3315, 0.1675, 0.0014], ["Ga", 0.4985, 0.5017, 0.0065], ["Ga", 0.6665, 0.8347, 0.9984], ["Ga", 0.4942, 0.99, 0.999], ["Ga", 0.6643, 0.3364, 0.9979], ["Ga", 0.8349, 0.6663, 0.9997], ["Ga", 0.8273, 0.1663, 0.9984], ["N", 0.1677, 0.6653, 0.012], ["N", 0.3318, 0.0008, 0.0132], ["N", 0.1649, 0.1664, 0.0137], ["N", 0.3281, 0.4949, 0.0135], ["N", 0.4995, 0.829, 0.0135], ["N", 0.4986, 0.3337, 0.0134], ["N", 0.6677, 0.6671, 0.0131], ["N", 0.8339, 0.0011, 0.0124], ["N", 0.658, 0.1655, 0.0121], ["N", 0.836, 0.4981, 0.0116], ["N", 0.0006, 0.8365, 0.0135], ["N", 0.9983, 0.3319, 0.0124], ["Ga", 0.1664, 0.6641, 0.0522], ["Ga", 0.335, 0.0011, 0.053], ["Ga", 0.1658, 0.1669, 0.0527], ["Ga", 0.3308, 0.4991, 0.053], ["Ga", 0.5003, 0.8329, 0.0521], ["Ga", 0.5009, 0.3324, 0.0531], ["Ga", 0.6685, 0.6689, 0.0529], ["Ga", 0.8332, 0.0008, 0.0518], ["Ga", 0.6656, 0.1666, 0.0515], ["Ga", 0.8342, 0.4989, 0.0513], ["Ga", 0.999, 0.8343, 0.0531], ["Ga", 0.999, 0.333, 0.0517], ["N", 0.0, 0.5, 0.0655], ["N", 0.1667, 0.8333, 0.0655], ["N", 0.0, 0.0, 0.0655], ["N", 0.1667, 0.3333, 0.0655], ["N", 0.3333, 0.6667, 0.0655], ["N", 0.3333, 0.1667, 0.0655], ["N", 0.5, 0.5, 0.0655], ["N", 0.6667, 0.8333, 0.0655], ["N", 0.5, 0.0, 0.0655], ["N", 0.6667, 0.3333, 0.0655], ["N", 0.8333, 0.6667, 0.0655], ["N", 0.8333, 0.1667, 0.0655], ["Ga", 0.0, 0.5, 0.1051], ["Ga", 0.1667, 0.8333, 0.1051], ["Ga", 0.0, 0.0, 0.1051], ["Ga", 0.1667, 0.3333, 0.1051], ["Ga", 0.3333, 0.6667, 0.1051], ["Ga", 0.3333, 0.1667, 0.1051], ["Ga", 0.5, 0.5, 0.1051], ["Ga", 0.6667, 0.8333, 0.1051], ["Ga", 0.5, 0.0, 0.1051], ["Ga", 0.6667, 0.3333, 0.1051], ["Ga", 0.8333, 0.6667, 0.1051], ["Ga", 0.8333, 0.1667, 0.1051], ["N", 0.1667, 0.6667, 0.1181], ["N", 0.3333, 1.0, 0.1181], ["N", 0.1667, 0.1667, 0.1181], ["N", 0.3333, 0.5, 0.1181], ["N", 0.5, 0.8333, 0.1181], ["N", 0.5, 0.3333, 0.1181], ["N", 0.6667, 0.6667, 0.1181], ["N", 0.8333, 1.0, 0.1181], ["N", 0.6667, 0.1667, 0.1181], ["N", 0.8333, 0.5, 0.1181], ["N", 0.0, 0.8333, 0.1181], ["N", 1.0, 0.3333, 0.1181], ["Ga", 0.1667, 0.6667, 0.1577], ["Ga", 0.3333, 1.0, 0.1577], ["Ga", 0.1667, 0.1667, 0.1577], ["Ga", 0.3333, 0.5, 0.1577], ["Ga", 0.5, 0.8333, 0.1577], ["Ga", 0.5, 0.3333, 0.1577], ["Ga", 0.6667, 0.6667, 0.1577], ["Ga", 0.8333, 1.0, 0.1577], ["Ga", 0.6667, 0.1667, 0.1577], ["Ga", 0.8333, 0.5, 0.1577], ["Ga", 0.0, 0.8333, 0.1577], ["Ga", 1.0, 0.3333, 0.1577], ["N", 0.0, 0.5, 0.1706], ["N", 0.1667, 0.8333, 0.1706], ["N", 0.0, 0.0, 0.1706], ["N", 0.1667, 0.3333, 0.1706], ["N", 0.3333, 0.6667, 0.1706], ["N", 0.3333, 0.1667, 0.1706], ["N", 0.5, 0.5, 0.1706], ["N", 0.6667, 0.8333, 0.1706], ["N", 0.5, 0.0, 0.1706], ["N", 0.6667, 0.3333, 0.1706], ["N", 0.8333, 0.6667, 0.1706], ["N", 0.8333, 0.1667, 0.1706], ["Ga", 0.0, 0.5, 0.2103], ["Ga", 0.1667, 0.8333, 0.2103], ["Ga", 0.0, 0.0, 0.2103], ["Ga", 0.1667, 0.3333, 0.2103], ["Ga", 0.3333, 0.6667, 0.2103], ["Ga", 0.3333, 0.1667, 0.2103], ["Ga", 0.5, 0.5, 0.2103], ["Ga", 0.6667, 0.8333, 0.2103], ["Ga", 0.5, 0.0, 0.2103], ["Ga", 0.6667, 0.3333, 0.2103], ["Ga", 0.8333, 0.6667, 0.2103], ["Ga", 0.8333, 0.1667, 0.2103], ["N", 0.1667, 0.6667, 0.2232], ["N", 0.3333, 1.0, 0.2232], ["N", 0.1667, 0.1667, 0.2232], ["N", 0.3333, 0.5, 0.2232], ["N", 0.5, 0.8333, 0.2232], ["N", 0.5, 0.3333, 0.2232], ["N", 0.6667, 0.6667, 0.2232], ["N", 0.8333, 1.0, 0.2232], ["N", 0.6667, 0.1667, 0.2232], ["N", 0.8333, 0.5, 0.2232], ["N", 0.0, 0.8333, 0.2232], ["N", 1.0, 0.3333, 0.2232], ["H", 0.3333, 1.0, 0.2439], ["H", 0.1667, 0.1667, 0.2439], ["H", 0.3333, 0.5, 0.2439], ["H", 0.5, 0.8333, 0.2439], ["H", 0.6667, 0.6667, 0.2439], ["H", 0.6667, 0.1667, 0.2439], ["H", 0.8333, 0.5, 0.2439], ["H", 0.0, 0.8333, 0.2439], ["H", 1.0, 0.3333, 0.2439], ["Ca", 0.4543, 0.3244, 0.9282], ["O", 0.1291, 0.2091, 0.7139], ["O", 0.3319, 0.7034, 0.9001], ["O", 0.2413, 0.6485, 0.8466], ["O", 0.6145, 0.9137, 0.7551], ["Ca", 0.195, 0.8653, 0.7498], ["O", 0.1918, 0.543, 0.7571], ["Ca", 0.8936, 0.2266, 0.8016], ["O", 0.7043, 0.9205, 0.675], ["O", 0.1483, 0.8121, 0.6575], ["Ca", 0.0925, 0.9424, 0.6219], ["Ca", 0.711, 0.9878, 0.8776], ["O", 0.4484, 0.8019, 0.6536], ["Si", 0.1726, 0.1668, 0.9512], ["Si", 0.3679, 0.7128, 0.8685], ["O", 0.2045, 0.1906, 0.9195], ["Ca", 0.0662, 0.3397, 0.6255], ["O", 0.4684, 0.4813, 0.6062], ["O", 0.7806, 0.4078, 0.8932], ["O", 0.9334, 0.8175, 0.6835], ["O", 0.6049, 0.9943, 0.805], ["O", 0.6375, 0.5422, 0.8753], ["O", 0.0354, 0.1913, 0.7674], ["O", 0.672, 0.1899, 0.8575], ["O", 0.6741, 0.833, 0.9623], ["O", 0.4467, 0.5105, 0.9124], ["O", 0.8712, 0.0505, 0.7255], ["Ca", 0.9326, 0.3793, 0.6832], ["Ca", 0.1717, 0.6064, 0.8014], ["Ca", 0.4818, 0.0511, 0.8354], ["Si", 0.0126, 0.1946, 0.7352], ["O", 0.7264, 0.1528, 0.9068], ["O", 0.0099, 0.1427, 0.8276], ["Ca", 0.3036, 0.1696, 0.7078], ["Si", 0.5308, 0.9629, 0.7756], ["O", 0.4599, 0.9545, 0.9633], ["Ca", 0.4362, 0.6746, 0.7478], ["O", 0.6405, 0.3524, 0.961], ["O", 0.9223, 0.4926, 0.7544], ["Ca", 0.0417, 0.6278, 0.6266], ["O", 0.3892, 0.149, 0.8047], ["Ca", 0.6897, 0.6145, 0.6246], ["O", 0.5704, 0.647, 0.6642], ["Ca", 0.8945, 0.8424, 0.879], ["O", 0.8523, 0.6624, 0.9079], ["Ca", 0.4063, 0.6264, 0.6244], ["O", 0.2235, 0.5023, 0.5946], ["O", 0.0807, 0.5755, 0.7113], ["Si", 0.6214, 0.2923, 0.6799], ["Ca", 0.1109, 0.2064, 0.8798], ["O", 0.0309, 0.9244, 0.8418], ["Ca", 0.9315, 0.2029, 0.9282], ["O", 0.5366, 0.111, 0.765], ["Ca", 0.3931, 0.965, 0.6323], ["Si", 0.9171, 0.6308, 0.7642], ["O", 0.0646, 0.363, 0.8951], ["Ca", 0.4919, 0.799, 0.9382], ["O", 0.2109, 0.819, 0.6042], ["O", 0.9804, 0.324, 0.7292], ["O", 0.6568, 0.7711, 0.8991], ["O", 0.0315, 0.024, 0.9615], ["Ca", 0.6084, 0.1481, 0.9449], ["Si", 0.547, 0.612, 0.8893], ["O", 0.936, 0.4158, 0.6035], ["O", 0.1529, 0.2988, 0.9617], ["Ca", 0.7354, 0.2698, 0.6271], ["Ca", 0.853, 0.5172, 0.9422], ["O", 0.937, 0.7463, 0.7424], ["Ca", 0.2452, 0.6997, 0.6819], ["O", 0.5326, 0.1814, 0.6552], ["O", 0.5246, 0.2081, 0.9017], ["O", 0.0473, 0.7108, 0.7856], ["O", 0.3162, 0.1817, 0.9643], ["Si", 0.4434, 0.1866, 0.7738], ["Ca", 0.2105, 0.5052, 0.9301], ["O", 0.5385, 0.6049, 0.7882], ["O", 0.3005, 0.1133, 0.7553], ["Ca", 0.5667, 0.7705, 0.8227], ["O", 0.8619, 0.6896, 0.9643], ["Ca", 0.019, 0.4783, 0.8621], ["O", 0.6921, 0.227, 0.6993], ["O", 0.8878, 0.2001, 0.6519], ["O", 0.3469, 0.6307, 0.9633], ["O", 0.9172, 0.9164, 0.7956], ["Si", 0.103, 0.8907, 0.6803], ["Ca", 0.7121, 0.5965, 0.6968], ["Si", 0.787, 0.5531, 0.8832], ["O", 0.8976, 0.7054, 0.6064], ["O", 0.9721, 0.0467, 0.606], ["O", 0.5258, 0.3588, 0.7686], ["O", 0.3692, 0.8339, 0.7753], ["Ca", 0.7478, 0.9877, 0.6277], ["O", 0.3054, 0.1172, 0.606], ["Ca", 0.8339, 0.8322, 0.9384], ["O", 0.2054, 0.9198, 0.7064], ["Si", 0.0541, 0.4896, 0.7387], ["Si", 0.6058, 0.5321, 0.7696], ["O", 0.9946, 0.4254, 0.8186], ["Si", 0.6684, 0.2354, 0.8883], ["Ca", 0.1642, 0.1317, 0.7924], ["O", 0.523, 0.3453, 0.6938], ["O", 0.6366, 0.7815, 0.6067], ["O", 0.6242, 0.607, 0.7401], ["Ca", 0.4466, 0.2963, 0.6292], ["O", 0.9173, 0.0302, 0.8976], ["O", 0.0233, 0.495, 0.9594], ["Ca", 0.9483, 0.0468, 0.6814], ["O", 0.8931, 0.611, 0.8581], ["O", 0.4853, 0.8685, 0.8572], ["Ca", 0.9154, 0.711, 0.8194], ["O", 0.6454, 0.3751, 0.6049], ["Si", 0.5521, 0.7785, 0.6747], ["Ca", 0.6597, 0.0232, 0.7132], ["O", 0.7793, 0.8893, 0.8418], ["O", 0.7558, 0.4346, 0.6658], ["O", 0.1515, 0.0475, 0.6671], ["O", 0.1287, 0.5174, 0.654], ["O", 0.4592, 0.6262, 0.863], ["O", 0.8017, 0.1699, 0.963], ["O", 0.5867, 0.0411, 0.6056], ["Ca", 0.8118, 0.8618, 0.7541], ["O", 0.7685, 0.5811, 0.7811], ["Si", 0.9312, 0.9734, 0.8267], ["O", 0.4754, 0.7596, 0.7042]]}, "definitions": "The barrier for holes is the channel's valence edge less the insulator's, and that for electrons is the insulator's conduction edge less the channel's. By our own rule, the glass's valence edge passes over one filled level for every 20 anions, which in oxides usually puts it 0.2 to 0.7 eV under the highest, and with nitrogen can put it further. Its conduction edge passes over up to as many empty levels that are spread over fewer than ten atoms.", "run_times": ["r²SCAN and HSE06 on the channel's crystal (4 atoms): 11 s on 16 vCPUs (Intel Xeon).", "melt, quench and vibrations of the glass with PET-MAD, 6 runs (115 atoms): 1,193 to 2,113 s each on 4 vCPUs (Intel Xeon).", "r²SCAN relaxation of the glass in the DFT code, 6 runs (115 atoms): 186 to 749 s each on 16 vCPUs (AMD EPYC).", "levels of the glass in the DFT code, once with HSE06 and twice with dielectric-dependent PBE0, 6 runs (115 atoms): 310 to 515 s each on 16 vCPUs (AMD EPYC).", "melt and quench of the insulator on the channel with PET-MAD, 10 runs (292 atoms): 948 to 1,615 s each on 16 vCPUs (AMD EPYC, Intel Xeon).", "r²SCAN relaxation of the stack in the DFT code, 10 runs (382 atoms): 313 to 1,161 s each on 16 vCPUs (Intel Xeon)."]}